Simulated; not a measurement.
{"material": "amorphous Nb₅₆Ti₃₈Zn₆ oxide", "family": "optical oxide films and glasses", "design": {"base": "Nb", "second": "Ti", "second_percent": 38, "third": "Zn", "third_percent": 6, "fourth": null, "fourth_percent": 0}, "nominal_atomic_percent": {"Nb": 17.39, "O": 68.94, "Ti": 11.8, "Zn": 1.86}, "method": "One cell of this glass, which learned potentials quenched from the melt and DFT then relaxed. One cell's values scatter about the glass's. Springs kept the hot anions from pairing. So fast a quench leaves more disorder than a real glass has, and the composition may really crystallise or unmix. VASP then calculated the cells in r²SCAN+rVV10 at one k-point, without spin. A cell counts as relaxed if no force is over 0.15 eV/Å. A learned potential proposes how the ions follow a strain or a field, and directions in which it slides are pinned. That can leave one cell's modulus a fifth too high. The moduli are Voigt's averages, an upper bound. Neighbours are counted within 1.32 times the cation's usual distance to its three nearest anions, and their means are over the cations. The mean bond length averages each kind of bond's median. The formation energy is from the elements' crystals and molecules, whose runs had their own cutoff and k-meshes, with no correction. The electrons' responses are plain r²SCAN's. The spectrum is of independent electrons on a finer mesh, with the empty bands raised by HSE06's shift. Tauc's line is fitted where α is 30,000 to 200,000 per cm, and no gap is given where it ends well below the cells' lowest transitions. The index is at 633 nm, from ε∞ in a finite field, with that spectrum's dispersion.", "check_against_measurements": {"summary": "Against measurements on dense films and bulk glasses of oxides and oxynitrides, this method's mean error, and its root-mean-square error in a change, were: density 1% low and 5% (45 cases); Young's modulus 18% low and 21% (29 cases); index 1% high and 3% (34 cases); dielectric constant κ 3% low and 37% (76 cases); Tauc gap 13% low and 23% (31 cases, and 1 with no value). Over amorphous materials of all sorts, they were 1% high and 2% for 50 bond lengths, and 1% high and 13% for 53 coordination numbers. No formation energy or thermal conductivity was compared.", "properties": {"density": {"bar": "met", "least_change_taken_as_resolved": "12%"}, "Young's modulus": {"bar": "missed, with an error in a change of 21% (23% among films), against a bar of 11% and 64% for predicting no change", "least_change_taken_as_resolved": "26%"}, "refractive index": {"bar": "missed, with an error in a change of 4.1% among films, against a bar of 3.5% and 19% for predicting no change", "least_change_taken_as_resolved": "7%"}, "dielectric constant κ": {"bar": "missed, with an error in a change of 37% (45% among films), against a bar of 15% and 90% for predicting no change", "least_change_taken_as_resolved": "57%"}, "Tauc gap": {"bar": "missed, with an error in a change of 23%, against a bar of 9% and 39% for predicting no change", "least_change_taken_as_resolved": "26%"}, "mean bond length": {"bar": "missed, with an error in a change of 2.7% among films, against a bar of 2% and 22% for predicting no change", "least_change_taken_as_resolved": "4%"}, "mean coordination number": {"bar": "missed, with an error in a change of 13% (15% among films), against a bar of 10% and 69% for predicting no change", "least_change_taken_as_resolved": "17%"}}}, "atoms_in_the_cell": {"Nb": 18, "O": 71, "Ti": 12, "Zn": 2}, "density_g_per_cm3": 4.3, "youngs_modulus_gpa": 74.1, "mean_coordination": 5.469, "mean_bond_length_angstrom": 1.942, "formation_energy_ev_per_atom": -2.942, "bulk_modulus_gpa": 69.52, "shear_modulus_gpa": 28.018, "failures": [], "structure_from_the_learned_potential": {"cubic_cell_side_angstrom": 11.054, "positions_angstrom": {"Nb": [[9.903, 7.634, 0.951], [8.122, 7.462, 7.585], [1.967, 8.285, 10.698], [4.435, 3.563, 6.107], [3.744, 6.041, 8.24], [7.302, 5.148, 5.443], [10.324, 9.663, 4.068], [7.712, 3.596, 10.508], [5.587, 1.05, 10.479], [1.431, 0.519, 5.979], [8.778, 0.226, 10.346], [1.489, 3.362, 0.542], [0.195, 6.28, 5.092], [6.19, 6.34, 10.262], [3.581, 0.5, 2.642], [8.317, 1.977, 2.206], [1.406, 11.011, 9.247], [5.023, 8.053, 5.888]], "O": [[5.087, 2.354, 4.696], [4.138, 5.465, 2.484], [2.143, 6.963, 9.138], [7.119, 9.278, 2.133], [0.129, 7.424, 10.615], [1.744, 6.367, 4.086], [7.46, 1.547, 0.235], [6.619, 3.077, 2.428], [6.756, 10.501, 10.61], [10.671, 4.575, 4.642], [0.524, 9.091, 8.522], [2.515, 1.117, 9.907], [4.142, 1.846, 6.879], [9.028, 9.505, 10.803], [6.687, 0.378, 5.928], [4.091, 7.737, 4.294], [7.113, 7.786, 9.15], [6.51, 6.871, 6.478], [2.819, 7.597, 1.04], [0.76, 6.617, 6.814], [10.386, 9.102, 2.132], [7.48, 0.718, 3.153], [10.574, 0.66, 9.682], [9.636, 6.903, 8.512], [2.207, 10.458, 2.228], [0.814, 1.266, 7.739], [8.662, 10.113, 4.593], [3.887, 6.331, 6.264], [8.81, 3.705, 0.992], [8.229, 3.548, 5.521], [2.946, 0.416, 4.911], [4.154, 5.993, 10.334], [0.94, 9.931, 11.054], [4.633, 9.918, 6.326], [3.306, 3.636, 0.564], [8.14, 0.275, 8.513], [11.042, 0.192, 3.314], [9.561, 0.736, 1.144], [0.762, 2.099, 5.19], [4.405, 8.096, 7.917], [9.485, 2.649, 3.445], [10.23, 6.279, 2.047], [0.426, 10.045, 5.585], [6.458, 8.732, 4.839], [10.438, 3.504, 7.193], [5.623, 7.915, 0.173], [7.757, 5.206, 9.64], [5.897, 2.846, 9.996], [2.459, 10.614, 7.512], [1.552, 5.359, 0.461], [2.962, 4.212, 4.969], [8.53, 9.129, 7.004], [7.626, 5.391, 3.52], [8.138, 7.23, 0.501], [6.091, 4.136, 6.695], [5.561, 5.765, 8.538], [1.028, 1.494, 0.938], [5.04, 0.19, 8.909], [8.904, 2.672, 9.413], [5.412, 5.061, 4.501], [0.754, 3.73, 2.246], [3.357, 4.328, 7.77], [5.082, 10.83, 3.7], [8.79, 6.133, 6.156], [6.31, 5.104, 0.724], [4.562, 0.741, 0.939], [2.936, 2.132, 2.858], [0.558, 3.392, 9.888], [10.327, 7.774, 4.478], [3.033, 9.53, 9.731], [9.496, 1.149, 6.185]], "Ti": [[7.12, 8.882, 0.37], [4.056, 9.907, 8.133], [10.66, 2.504, 8.668], [0.378, 11.048, 1.524], [4.896, 0.788, 5.531], [3.267, 5.566, 0.81], [0.333, 7.384, 8.487], [3.579, 5.939, 4.249], [9.915, 2.842, 5.555], [6.127, 4.745, 2.626], [8.237, 11.009, 6.711], [6.831, 10.08, 3.704]], "Zn": [[10.01, 4.454, 2.597], [1.67, 3.226, 3.872]]}}, "structure_relaxed_by_dft": {"cubic_cell_side_angstrom": 11.07, "positions_angstrom": {"Nb": [[9.909, 7.668, 0.947], [8.151, 7.472, 7.588], [1.999, 8.3, 10.723], [4.439, 3.587, 6.095], [3.747, 6.048, 8.254], [7.325, 5.154, 5.442], [10.34, 9.696, 4.086], [7.7, 3.602, 10.533], [5.573, 1.042, 10.513], [1.463, 0.544, 6.006], [8.779, 0.238, 10.343], [1.47, 3.364, 0.557], [0.171, 6.289, 5.126], [6.209, 6.362, 10.273], [3.571, 0.504, 2.666], [8.347, 1.961, 2.198], [1.412, 11.027, 9.267], [5.042, 8.045, 5.891]], "O": [[5.128, 2.364, 4.709], [4.148, 5.472, 2.487], [2.151, 6.96, 9.163], [7.13, 9.286, 2.153], [0.147, 7.462, 10.648], [1.743, 6.361, 4.142], [7.466, 1.532, 0.219], [6.611, 3.07, 2.396], [6.741, 10.51, 10.632], [10.69, 4.576, 4.652], [0.566, 9.096, 8.547], [2.531, 1.102, 9.935], [4.091, 1.856, 6.859], [9.036, 9.534, 10.83], [6.699, 0.376, 5.936], [4.098, 7.751, 4.3], [7.116, 7.801, 9.14], [6.538, 6.874, 6.487], [2.832, 7.623, 1.055], [0.759, 6.606, 6.843], [10.398, 9.126, 2.135], [7.493, 0.719, 3.152], [10.584, 0.656, 9.69], [9.657, 6.923, 8.542], [2.187, 10.487, 2.246], [0.817, 1.267, 7.76], [8.667, 10.129, 4.61], [3.928, 6.295, 6.252], [8.809, 3.697, 1.001], [8.253, 3.554, 5.545], [2.966, 0.426, 4.896], [4.169, 6.033, 10.347], [0.961, 9.955, 11.068], [4.657, 9.923, 6.339], [3.305, 3.633, 0.559], [8.143, 0.265, 8.519], [11.02, 0.211, 3.307], [9.578, 0.746, 1.131], [0.767, 2.096, 5.192], [4.384, 8.079, 7.895], [9.483, 2.644, 3.465], [10.208, 6.304, 2.042], [0.428, 10.111, 5.595], [6.475, 8.741, 4.851], [10.463, 3.496, 7.203], [5.632, 7.928, 0.167], [7.773, 5.208, 9.652], [5.892, 2.853, 10.057], [2.485, 10.647, 7.529], [1.566, 5.371, 0.476], [2.992, 4.197, 4.93], [8.568, 9.139, 7.01], [7.673, 5.347, 3.515], [8.137, 7.25, 0.48], [6.102, 4.156, 6.687], [5.573, 5.77, 8.554], [1.015, 1.501, 0.924], [5.044, 0.204, 8.915], [8.913, 2.665, 9.442], [5.445, 5.073, 4.491], [0.707, 3.747, 2.238], [3.374, 4.334, 7.777], [5.091, 10.852, 3.716], [8.834, 6.152, 6.147], [6.318, 5.113, 0.716], [4.569, 0.719, 0.964], [2.929, 2.146, 2.844], [0.549, 3.399, 9.916], [10.377, 7.805, 4.479], [3.063, 9.53, 9.733], [9.5, 1.151, 6.2]], "Ti": [[7.124, 8.909, 0.389], [4.076, 9.917, 8.136], [10.661, 2.512, 8.696], [0.369, 11.064, 1.523], [4.898, 0.802, 5.547], [3.291, 5.536, 0.8], [0.343, 7.388, 8.516], [3.579, 5.953, 4.245], [9.937, 2.841, 5.562], [6.142, 4.734, 2.619], [8.25, 11.02, 6.713], [6.83, 10.105, 3.726]], "Zn": [[9.957, 4.48, 2.616], [1.648, 3.236, 3.857]]}}, "run_times": ["melt and quench on the learned potential PET-MAD-S 1.6 (with VASP's single points, to correct its pressure), 6 runs (96 to 103 atoms): 4,114 to 8,806 s each on 4 vCPUs (AMD EPYC, Intel Xeon).", "r²SCAN+rVV10 relaxation in VASP, 6 runs (96 to 103 atoms): 718 to 11,424 s each on 16 vCPUs (AMD EPYC, Intel Xeon).", "r²SCAN response to a field in VASP, 4 runs (103 atoms): 2,082 to 3,662 s each on 16 vCPUs (AMD EPYC, Intel Xeon).", "r²SCAN response to a field in VASP (again, by damped steps, as the Born charges had missed their sum rule) (103 atoms): 6,234 s on 16 vCPUs (AMD EPYC).", "r²SCAN+rVV10 force constants in VASP, 4 runs (103 atoms): 1,138 to 2,156 s each on 16 vCPUs (AMD EPYC, Intel Xeon).", "r²SCAN+rVV10 elastic constants in VASP, 6 runs (96 to 103 atoms): 1,794 to 5,217 s each on 16 vCPUs (AMD EPYC, Intel Xeon).", "HSE06 levels in VASP, 4 runs (103 atoms): 381 to 522 s each on 16 vCPUs (AMD EPYC).", "r²SCAN optical spectrum in VASP, 4 runs (103 atoms): 956 to 1,370 s each on 16 vCPUs (AMD EPYC)."]}